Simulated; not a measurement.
{"formula": "In2Te3", "space_group": "Imm2", "property": "an error bar on a formation energy", "method": {"name": "BEEF-vdW's ensemble, starting from the crystal as relaxed in r²SCAN+rVV10", "program": "VASP 6.6.1", "settings": {"compare": "elements"}, "run_in": "BEEF-vdW", "as_run": ["Energies in BEEF-vdW, by VASP. Each spread is one standard deviation over its ensemble of functionals, with the structures and densities held.", "The crystal was relaxed again in BEEF-vdW, and its volume grew by 8.2%."], "by_quantity": ["formation energy: BEEF-vdW, with its ensemble's spread"], "in_general": "The crystal, its elements and competing phases are relaxed in BEEF-vdW, a trained functional with an ensemble of variants (Wellendorff et al., 2012). Of our 124 nonmagnetic compounds, 65% had a measured enthalpy within one spread. BEEF-vdW's formation enthalpies were 0.18 eV per atom too shallow for insulators, 0.12 for carbides, nitrides and borides, and about right for intermetallics. The spread misses errors that all variants share, as in NiO. VASP gives the energies, their parts, forces and stresses, and ASE makes the ensemble's members from the parts. Our own scripts step the structures to their minima, take differences between phases, and work out the members' spread and shares.", "caveats": ["The real crystal is zinc blende with a third of its In sites empty, at random or in a large superstructure. This is a small ordered model of it, in Imm2."]}, "notes": ["Energies in BEEF-vdW, by VASP. Each spread is one standard deviation over its ensemble of functionals, with the structures and densities held.", "It wasn't set against any competing phase."], "caution": "Some of these results are doubtful; see the notes after them.", "structure": {"cell": {"a": 4.377, "b": 13.18, "c": 6.246}, "sites": [["In", "4d", 0, 0.16, 0], ["Te", "2a", 0, 0, 0.2784], ["Te", "4d", 0, 0.3502, 0.2086]], "relaxed_in": "r²SCAN+rVV10", "starting_structure": "a calculated one from the Materials Project"}, "values": {"formation_energy_in_BEEF-vdW_in_eV_per_atom": "-0.313 (relaxed again to a volume 8% larger than its ground state's)", "spread_of_the_formation_energy_over_BEEF-vdW's_ensemble_in_eV_per_atom": "0.064 (relaxed again to a volume 8% larger than its ground state's)"}, "notes_on_the_results": {"notes": ["The crystal was relaxed again in BEEF-vdW, and its volume grew by 8.2%.", "Formation energy: −0.313 eV per atom, with a spread of 0.064, from tetragonal In (space group I4/mmm) and trigonal Te (space group P3_121).", "In BEEF-vdW the crystal relaxed again to a volume 8% larger than its ground state's. So a difference from a value for the ground state's structure may be partly the structure's."], "on_the_method": {"uncertainty_of_the_calculation": {"formation energy": "0.06 eV per atom"}}}, "run_times": {"this_calculation": ["VASP, BEEF-vdW single point (5 atoms, 24 k-points, light settings): 21 s on 16 vCPUs (Intel Xeon).", "The learned potential PET-OMat, finite-difference Hessian to precondition DFT's relaxation, 3 runs (5 atoms): 11 to 16 s each on 4 vCPUs (AMD EPYC), summing to 40 s.", "VASP, BEEF-vdW relaxation, 3 runs (5 atoms): from 1.8 min (120 k-points, 3 steps) to 3.6 min (243 k-points, 3 steps) on 16 vCPUs, summing to 8.2 min.", "VASP, BEEF-vdW single point with its error ensemble, 3 runs: from 13 s (3 atoms, 240 k-points) to 56 s (5 atoms, 243 k-points) on 16 vCPUs, summing to 93 s.", "Together these used 2.7 vCPU-hours."]}}